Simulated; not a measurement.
{"formula": "Al4SnO7", "space_group": "Pmn2_1", "property": "second-order optical susceptibility", "method": {"name": "r²SCAN perturbation theory to third order, for the electrons at low frequency with the ions held", "program": "The DFT code, with our own scripts for the figures over directions", "known_error": "In our tests on 17 crystals with gaps over 1.5 eV in r²SCAN, a main entry was typically 15% from the one measured with infrared light and at worst 3 times it, in NaNO₂, and small entries were far rougher."}, "notes": ["The response has local fields but no excitons, and keeps r²SCAN's own gap, which is about 4.0 eV on its k-mesh, though a mesh can miss the band edges.", "d is half of χ⁽²⁾, in Voigt's notation with x, y and z along a, b and c. Symmetry, and Kleinman's at low frequency, gives the entries that aren't listed, and all change sign in the inverted crystal.", "A powder's d is Kurtz and Perry's root mean square over orientations, which ignores phase matching. The largest d is a size, without its sign.", "Miller's ratio is the powder's d over the cube of the mean linear susceptibility.", "Where a cation has a lone pair, as Pb, Bi and Sn can, r²SCAN can greatly overstate the polar distortion, as it did in PbTiO₃ and Sn₂P₂S₆.", "The values leave out spin–orbit coupling.", "The remaining notes are on the crystal's structure and ground state.", "The gap in r²SCAN is typically 20 to 30% too narrow, by our tests."], "values": {"powder_d_pm_per_V": 0.3, "largest_d_with_pump_and_harmonic_polarised_alike_pm_per_V": 0.61, "light_polarised_for_that_d": "along c", "d_pm_per_V": {"d33": -0.61, "d32": 0.33, "d31": 0.12}, "refractive_indices_for_light_polarised": {"along a": 1.761, "along b": 1.758, "along c": 1.713}, "miller_ratio_pm_per_V": 0.035}, "structure": {"cell": {"a": 12.64, "b": 5.177, "c": 4.966}, "sites": [["Al", "4b", 0.1207, 0.1699, 0], ["Al", "4b", 0.2443, 0.6732, 0.0139], ["Sn", "2a", 0, 0.6663, 0.3401], ["O", "2a", 0, 0.3104, 0.1005], ["O", "4b", 0.1237, 0.8375, 0.0835], ["O", "4b", 0.1479, 0.1957, 0.6646], ["O", "4b", 0.2199, 0.3643, 0.1676]], "relaxed_in": "r²SCAN", "starting_structure": "a calculated one from the Alexandria database"}, "ground_state": {"method": "r²SCAN", "program": "dft", "energy_above_hull_meV_per_atom": 110, "magnetic_order": "none"}, "run_times": {"this_property": ["r²SCAN DFPT Raman tensors and χ⁽²⁾ with their ground state (24 atoms, 24 k-points, 50-point k-mesh for the density and further k-points of its own for the field's response): 48 s on 16 vCPUs (AMD EPYC)."]}}